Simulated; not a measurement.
{"formula": "ScFePH", "space_group": "P4/nmm", "property": "Bader charges", "method": {"name": "r²SCAN, with Bader's analysis of the density", "program": "our DFT code", "known_error": "In our tests on over 100 crystals, our DFT code's and VASP's mean charges of an element differed by 0.01 e in the median, and by about 0.3 e at most, in perchlorates, where our DFT code's match a calculation with all the electrons."}, "notes": ["A Bader charge is not an oxidation state: in a salt it's usually smaller, and in an alloy it also counts how the atoms share the space.", "Our own script averages the atoms' charges, and gives any maximum of the density on a bond between two like atoms of a non-metal or metalloid to those atoms.", "Electrons between the atoms, as in an electride, count as an atom's unless the density has a maximum there.", "The remaining notes are on the crystal's structure and ground state.", "In square sheets of Fe in tetrahedra, r²SCAN gives moments that are too large, and often a gap. Real crystals with such sheets are mostly metals, with smaller moments or, as in FeSe and LiFeAs, no magnetic order.", "r²SCAN can give a metal moments that are too large, or that the real one lacks, and can choose the wrong order."], "caution": "The crystal's structure or ground state is in some doubt; see the notes after the results.", "structure": {"origin_choice": 2, "cell": {"a": 3.541, "c": 7.696}, "sites": [["Sc", "2c", 0.25, 0.25, 0.3407], ["Fe", "2a", 0.75, 0.25, 0], ["P", "2c", 0.25, 0.25, 0.7944], ["H", "2b", 0.75, 0.25, 0.5]], "relaxed_in": "r²SCAN", "starting_structure": "a calculated one from the Alexandria database"}, "values": {"mean_charges_e": {"Sc": 1.69, "Fe": 0.39, "P": -1.4, "H": -0.67}, "mean_basin_volumes_Å3": {"Sc": 10.2, "Fe": 11.1, "P": 19.7, "H": 7.3}}, "ground_state": {"method": "r²SCAN", "program": "our DFT code", "energy_above_hull_meV_per_atom": 0, "magnetic_order": "antiferromagnetic", "kind_of_order_is_decided_in_this_method": false}, "notes_on_the_results": {"notes": ["The remaining notes are on the crystal's structure and ground state.", "The magnetic order is undecided, since the lowest states are too close to rank with confidence."]}, "run_times": {"this_property": ["Our DFT code, r²SCAN single point with Bader charges (16 atoms, 484 k-points, spin-polarised): 13 s on 16 vCPUs (Intel Xeon)."]}}